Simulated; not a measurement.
{"step": "CH3CH2OH* → CH3CHOH* + H*", "covered_by": "(EtCp)*, 4 in the cell, or 2.3 a nm²", "abbreviations": {"EtCp": "ethylcyclopentadienyl, C7H9"}, "face": "Mo(110)", "about": "Part of a network of reactions for the thermal atomic layer deposition of Mo on itself. The slab was cut from the crystal at rev-vdW-DF2's lattice (a = 3.149 Å), and is 6.7 Å thick, with its lowest 50% of atoms held. In rev-vdW-DF2's tests of this slab with Cl, CO and an adatom, a finer k-mesh than the energies' moved an energy of adsorption by up to 0.03 eV (1.5%), a wider cell (where the site was the same) by 0.02 eV (0.8%), and more held layers by 0.02 eV (0.9%), where the percentages are of those energies' mean size. ", "method": "Plane-wave PAW DFT in our DFT code. rev-vdW-DF2 made the structures and vibrations, from starts that learned potentials proposed, and r²SCAN+rVV10, optB88-vdW and RPBE are single points on those structures. optB88-vdW is close kin to rev-vdW-DF2, so their agreement shows little. RPBE has no dispersion, so it binds large fragments too weakly, to the slab and to each other. A star marks what is adsorbed. Energies are electronic, with no zero-point energy unless they say so. PET-MAD ran with D3 dispersion. The slab is Mo100, with its lowest 50 atoms held, in a cell of 1.75 nm² by 25 Å, with a dipole correction. Its k-mesh is 2×2 shifted for structures and 3×3 for energies, which are extrapolated from a Gaussian smearing of 0.2 eV. Each energy had a search for lower electronic states. rev-vdW-DF2's also tested for a magnet, and the other methods have spin only where it found one. In a bond or a structure the slab's atoms are marked (s) and the layer's (l), and z is from the slab's highest atom under the layer alone. Atoms count as bonded within 1.22 times the sum of their covalent radii plus 0.1 Å, and hollows of different stacking aren't told apart. Wavenumbers are with the slab held still, so by the reduced mass the stretch of a bond to one of its atoms is too low, by up to about half where that atom is much the lighter. The layer is held still too, so the stretch of a heavy atom's bond to one of its light atoms can be several times too low. The layer's copies are spectators, and whatever the equation names is added to them. Every structure has that same count, which stay whole on the slab but are arranged anew, and its energy is taken against the layer alone, as its own search arranged it, which needn't be the lowest way. What is added can squeeze the spectators into the rest of a small cell, which can cost more than on a wide face at this coverage. Only a metal atom that is added, bare or in a complex, may bond to spectators, and not if one of its ligands is their like. Any other bond to one counts as another species, and so as another step. Whether such a layer would form, or last at a process's temperature, isn't tested here. Each reactant and product is at its lowest found, in a cell of its own with the whole layer.", "the_layer_alone_in_rev-vdW-DF2": {"copies_by_their_bonds": {"C to 1 Mo; C to 2 Mo (×4)": 3, "C to 1 Mo (×2); C to 2 Mo; C to 3 Mo (×2)": 1}}, "search": "The learned potential PET-MAD began 18 scans and 40 guesses with the bonds half made, tried tops in 64 further arrangements of the spectators, and refined the lowest. DFT tried 2 of its lowest paths, and a lower one may exist. Moves between sites, of the spectators too, are taken to be faster than the step.", "known_errors": ["Against 15 barriers of small molecules on Ru, Rh, Ir and NiAl, derived from measurements (three are those of functionals that match molecular beams, one of them RPBE), the mean absolute error was 0.41 eV (46% of the mean size) in rev-vdW-DF2, 0.50 (55%) in r²SCAN+rVV10, 0.35 (39%) in optB88-vdW and 0.16 (18%) in RPBE. On average rev-vdW-DF2 put the 7 from the gas 0.56 eV (77%) too low, the 5 splittings on the surface 0.29 eV (31%) too low and the 3 recombinations 0.28 eV (22%) too high. In rev-vdW-DF2, 29 differences between them of over 0.2 eV (0.87 on average) were 58% off, and 86% had the right sign. So rev-vdW-DF2 missed our pass mark (0.2 eV and 25%, with differences under 50% off and 85% right in sign). RPBE met it. Trends between faces are barely tested. No measured case had a halogen, a precursor or a large ligand, or was on Mo or a silicide.", "That check is of clean faces. Among spectators only two values were checked, water's binding among O on Ru and CO's barrier to burning among O on Rh (with 0.44 of a layer, against the measured 0.5), and the mean absolute error was 0.18 eV (20% of the mean size) in rev-vdW-DF2, 0.33 (37%) in r²SCAN+rVV10, 0.18 (21%) in optB88-vdW and 0.27 (30%) in RPBE. These are too few for a pass.", "A lower arrangement may exist. A fragment that is no step's reactant has seldom had such a start.", "Of 161 random states and tops on covered faces, a search twice as long from another seed found one lower by over 0.1 eV for 29 (18%), by 1.12 eV at most, and only a higher one for 25. It found one for 1 of the 2 that had none.", "In 14 random cases with no spin in the narrower cells, VASP's r²SCAN+rVV10 gave the saddles' heights over their two ends within 0.008 eV of this program's on average (1.0% of their mean size), and 0.04 eV at worst."], "outcome": "The top is a saddle that was converged on DFT's forces, with a negative curvature along its mode. DFT relaxations from its two sides gave the structures before and after it. Those could stop at 0.05 eV/Å, so either may be a shelf and no true minimum.", "top_above_the_reactants_eV": {"covered": {"rev-vdW-DF2": 0.87, "r²SCAN+rVV10": 0.8, "RPBE": 1.57}, "clean": {"rev-vdW-DF2": 0.66, "r²SCAN+rVV10": 0.69, "optB88-vdW": 0.74, "RPBE": 0.78}}, "top_above_the_free_molecule_eV": {"covered": {"rev-vdW-DF2": 0.4, "r²SCAN+rVV10": 0.25, "optB88-vdW": 0.41, "RPBE": 1.96, "range": "1.71 eV, 226% of their mean size (0.16 eV without RPBE)", "signs": "agree"}, "clean": {"rev-vdW-DF2": -0.27, "r²SCAN+rVV10": -0.38, "optB88-vdW": -0.22, "RPBE": 0.65}}, "top_above_the_products_eV": {"covered": {"rev-vdW-DF2": 1.45, "r²SCAN+rVV10": 1.51, "optB88-vdW": 1.53, "RPBE": 1.66, "range": "0.21 eV, 14% of their mean size (0.08 eV without RPBE)"}, "clean": {"rev-vdW-DF2": 1.12, "r²SCAN+rVV10": 1.24, "optB88-vdW": 1.12, "RPBE": 1.01}}, "reaction_energy_eV": {"covered": {"rev-vdW-DF2": -0.57, "r²SCAN+rVV10": -0.71, "signs": "agree"}, "clean": {"rev-vdW-DF2": -0.47, "optB88-vdW": -0.39, "RPBE": -0.23}}, "rise_of_the_top_from_the_clean_face_eV": {"rev-vdW-DF2": 0.66, "r²SCAN+rVV10": 0.63, "optB88-vdW": 0.63, "RPBE": 1.31, "range": "0.68 eV, 84% of their mean size (0.03 eV without RPBE)", "signs": "agree"}, "rates": {"about": "By transition-state theory, at kT/h over the highest in free energy of the top and the two sides, with no tunnelling, diffusion or count of equivalent paths. Where two fragments meet, a constant is per site, and is to be multiplied by both coverages. The adsorbate's atoms vibrate harmonically on a rigid slab, with imaginary modes and those under 50 cm⁻¹ raised to that, which understates the entropy of what is loosely bound. They leave out the layer's own vibrations and the entropy of its arrangements.", "°C": [200, 300, 400], "forward": {"rev-vdW-DF2_zero_point_change_to_the_top_eV": -0.16, "rev-vdW-DF2_prefactor_over_the_top_at_300_°C_per_s": "1.3e+11", "log10_rate_constant_per_s": {"rev-vdW-DF2": [3.5, 4.9, 5.8], "r²SCAN+rVV10": [4.3, 5.5, 6.4], "optB88-vdW": [2.4, 3.9, 5.0], "RPBE": [-3.9, -1.2, 0.6], "range": [8.2, 6.7, 5.8], "range_without_RPBE": [1.9, 1.6, 1.4]}}, "backward": {"rev-vdW-DF2_zero_point_change_to_the_top_eV": 0.01, "rev-vdW-DF2_prefactor_over_the_top_at_300_°C_per_s": "1.3e+13", "log10_rate_constant_per_s": {"rev-vdW-DF2": [-2.5, 0.3, 2.3], "r²SCAN+rVV10": [-3.2, -0.3, 1.8], "optB88-vdW": [-3.3, -0.4, 1.7], "RPBE": [-4.7, -1.6, 0.6], "range": [2.2, 1.9, 1.7], "range_without_RPBE": [0.8, 0.7, 0.6]}}, "from_the_gas": {"about": "Of an ideal gas that is trapped at every collision, and then either leaves or takes this step, on 15 sites a nm². It assumes a free way to where the path begins, which may be a ready hole in the layer, so the real chance may be orders of magnitude lower.", "collisions_per_site_and_s_at_10_Pa": [12000.0, 11000.0, 10000.0], "log10_chance_per_collision_if_the_way_in_is_free": {"rev-vdW-DF2": [-7.8, -7.2, -6.7], "r²SCAN+rVV10": [-6.2, -5.9, -5.6], "optB88-vdW": [-7.9, -7.3, -6.8], "RPBE": [-24.4, -20.9, -18.4], "range": [18.2, 15.0, 12.8], "range_without_RPBE": [1.7, 1.4, 1.2]}}}, "in_rev-vdW-DF2": {"apart": {"CH3CH2OH*": "it lies clear of the slab", "CH3CHOH*": "C to 2 Mo; H to 1 Mo; O to 1 Mo", "H*": "H to 3 Mo"}, "along_the_path": {"before": {"eV_against_the_top_on_the_structures_mesh": -0.83, "parting_C5–H7_Å": 1.1, "bonded": "O to 1 Mo"}, "top": {"eV_against_the_top_on_the_structures_mesh": 0.0, "parting_C5–H7_Å": 1.5, "bonded": "C to 1 Mo; H to 1 Mo; O to 1 Mo"}, "after": {"eV_against_the_top_on_the_structures_mesh": -0.55, "parting_C5–H7_Å": 2.24, "bonded": "C to 1 Mo; H to 3 Mo; O to 1 Mo"}}, "at_the_top": {"bonds_to_the_slab_Å": {"C5–Mo(s)": [2.43], "H7–Mo(s)": [1.86], "O8–Mo(s)": [2.25]}, "own_bonds_Å": {"C1–H2": 1.11, "C1–H3": 1.1, "C1–H4": 1.1, "C1–C5": 1.51, "C5–H6": 1.09, "C5–O8": 1.46}, "bader_charge_e": -0.42, "bader_charges_e": {"C1": 0.03, "H2": -0.01, "H3": -0.0, "H4": 0.01, "C5": 0.2, "H6": 0.05, "H7": -0.16, "O8": -1.09, "H9": 0.55}, "work_function_eV": {"the_layer_alone": 3.34, "with_it": 3.26}, "wavenumbers_cm-1": "1061i 108 138 169 216 271 278 353 414 465 655 795 872 996 1032 1077 1169 1272 1344 1421 1439 1556 2903 2978 3018 3109 3483", "to_the_nearest_spectators_Å": ["H6–H(l) 1.80", "H3–H(l) 2.06", "H3–H(l) 2.27"], "structure_Å": "C1 0.00 0.00 3.49; H2 -0.60 0.23 4.39; H3 0.87 0.68 3.48; H4 0.37 -1.03 3.58; C5 -0.83 0.15 2.23; H6 -1.72 -0.48 2.28; H7 0.29 0.11 1.23; O8 -1.26 1.54 2.07; H9 -2.09 1.68 2.57; Mo(s) -0.80 -0.68 -0.06; Mo(s) -1.83 1.88 -0.07; H(l) -2.17 -2.20 2.55; H(l) 2.51 0.04 2.43; H(l) 2.12 2.43 2.78"}}, "notes": ["CH3CH2OH* is bound differently on the clean face (O to 2 Mo), so the two faces' values are of unlike states.", "Some of the clean face's values are from a cell of another width.", "In RPBE the reactant lies above the free molecule at this structure, so barriers and rates from that state mean little there."], "run_times": ["a search for a fragment's layers with the learned potential PET-MAD (244 atoms): 8,285 s on 16 vCPUs (AMD EPYC).", "anneals by molecular dynamics, and relaxations with a learned potential, and not DFT (164 atoms): 132 s on one shared H100.", "relaxations with a learned potential, and not DFT (164 atoms): 2 s on one shared H100.", "rev-vdW-DF2 relaxation of a slab in our DFT code, 4 runs (164 atoms): 325 to 925 s each on 16 vCPUs (AMD EPYC).", "a run of our DFT code that needed more memory, 2 runs (164 to 173 atoms): 347 to 462 s each on 16 vCPUs (AMD EPYC).", "rev-vdW-DF2 single point on a slab in our DFT code, with a search for lower electronic states, 2 runs (164 to 173 atoms): 299 to 535 s each on 32 vCPUs (AMD EPYC).", "a search for a fragment's poses with the learned potential PET-MAD (109 atoms): 485 s on 16 vCPUs (AMD EPYC).", "a search for a step's saddles with the learned potential PET-MAD, 2 runs (109 to 173 atoms): 1,797 to 3,369 s each on 16 vCPUs (AMD EPYC, Intel Xeon).", "a search for a fragment's poses among spectators with the learned potential PET-MAD (173 atoms): 835 s on 16 vCPUs (AMD EPYC).", "rev-vdW-DF2 search for a saddle and its ends in our DFT code, with the learned potential PET-MAD choosing the steps (173 atoms): 2,284 s on 16 vCPUs (AMD EPYC).", "rev-vdW-DF2 single point on a slab in our DFT code, with a search for lower electronic states, 2 runs (164 atoms): 218 to 1,869 s each on 16 vCPUs (Intel Xeon).", "r²SCAN+rVV10 single point on a slab in our DFT code, with a search for lower electronic states, 2 runs (164 to 173 atoms): 416 to 633 s each on 16 vCPUs (AMD EPYC, Intel Xeon).", "optB88-vdW single point on a slab in our DFT code, with a search for lower electronic states, 2 runs (164 to 173 atoms): 138 to 275 s each on 16 vCPUs (AMD EPYC, Intel Xeon).", "RPBE single point on a slab in our DFT code, with a search for lower electronic states, 2 runs (164 to 173 atoms): 222 to 348 s each on 16 vCPUs (Intel Xeon).", "rev-vdW-DF2 force constants of an adsorbate by finite differences in our DFT code, 2 runs (173 atoms): 851 to 1,721 s each on 16 vCPUs (AMD EPYC)."]}